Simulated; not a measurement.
{"formula": "TlMgNpBr6", "space_group": "P-31c", "property": "magnetic ground state among collinear orders", "method": {"name": "r²SCAN+U (U = 1 eV on Np)", "program": "dft", "known_error": "Our tests don't give its error for the magnetic order of a compound of Np or Pu, and it can choose the wrong order, or give one to a crystal that really has none."}, "notes": ["The moments are spins alone, and a site's is that within a sphere whose radius is about 0.4 of its atom's shortest bond.", "The values with spin–orbit coupling rest on a further run, with no atom moved and the spins started along c. All the others leave it out. A small change in an actinide's spin doesn't show that the coupling matters little.", "The moments on neptunium are the spins alone, without the orbital moment, which opposes the spin and is usually as large or larger. The real moments on neptunium, and their order, may be quite different, or they may vanish.", "With spin–orbit coupling a gap in r²SCAN+U is usually too narrow, so it needn't be nearer the real one than the gap without."], "caution": "Some of these results are doubtful; see the notes after them.", "structure": {"cell": {"a": 7.287, "c": 14.186}, "sites": [["Tl", "2b", 0, 0, 0], ["Mg", "2c", "1/3", "2/3", 0.25], ["Np", "2d", "2/3", "1/3", 0.25], ["Br", "12i", 0.0227, 0.3803, 0.1382]], "relaxed_in": "r²SCAN+U (U = 1 eV on Np)", "starting_structure": "a calculated one from the Alexandria database"}, "values": {"magnetic_order": "ferromagnetic", "kind_of_order_is_decided_in_this_method": false, "net_moment_μB_per_formula_unit": 4.0, "magnetisation_T": 0.14, "site_moments_μB": {"Np": 3.78}, "with_spin_orbit": {"sizes_of_spin_moments_μB": {"Np": 3.66}, "net_spin_moment_μB_per_formula_unit": 3.89}, "without_it_on_the_same_k_points": {"sizes_of_spin_moments_μB": {"Np": 3.78}, "net_spin_moment_μB_per_formula_unit": 4.0}, "list_of_orders": [{"order": "parallel spins", "energy_meV_per_magnetic_atom": 0}, {"order": "spins opposed in none of the Np–Np pairs at 7.23 Å, none at 7.31 Å and half at 8.23 Å", "energy_meV_per_magnetic_atom": 0.0}, {"order": "spins opposed in none of the Np–Np pairs at 7.23 Å, none at 7.31 Å and all at 8.23 Å", "energy_meV_per_magnetic_atom": 0.0}, {"order": "spins opposed in all of the Np–Np pairs at 7.23 Å, half at 7.31 Å and all at 8.23 Å", "energy_meV_per_magnetic_atom": 0.1}]}, "ground_state": {"method": "r²SCAN+U", "program": "dft", "energy_above_hull_meV_per_atom": 42}, "notes_on_the_results": {"notes": ["By their coarse meshes of k-points, the list's energies can be several meV off.", "The magnetic order is undecided, since the lowest states are too close to rank with confidence. One of them has opposed spins and no net moment, and the values are for another. The spins lie 7.2 Å or more apart and hardly couple, so they would be paramagnetic at all but the lowest temperatures.", "This is the lowest state found from nine collinear starts. The list's distances and energies, per Np, are from rougher runs with fewer k-points, on the structure relaxed from parallel spins. The list leaves out further states, from +0.1 up.", "An order of the f orbitals strains the crystal by up to 0.8% and shifts atoms by up to 0.04 Å, which is averaged out in the structure that is given.", "The electrons with a U may settle in several states, and this is the lowest that a search found in this cell. The orbitals with a U have less symmetry than the starting structure, and the atoms were free to follow. A run that starts from free atoms' orbitals, with high parallel spins, ends instead in another insulating state. That lies 6 meV per atom above the lowest state that a search of the orbitals finds, with both on a starting guess that a learned potential had relaxed and DFT hadn't."]}}